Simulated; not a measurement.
{"film": "amorphous InGaZnO₄ (cooled at 3 K/ps)", "defect": "an oxygen vacancy", "method": "Plane-wave PAW DFT in VASP 6.6.1, with the potentials In_d, Ga_d_GW, Zn, O and H, at 450 eV, in a periodic amorphous cell of about 72 metal atoms, made self-consistent at the one k-point (¼, ¼, ¼). Each run begins with a rough one in PBEsol, which in a charged cell gives a BRMIX warning, as it starts from neutral atoms. Every run is a single point at a structure that r²SCAN relaxed in our DFT code, in a cell that a learned potential had quenched. A defect's structure is a minimum from a search about one site. It needn't be the lowest there, nor its charge the stable one. The cell has one defect for about 100 O, and a uniform background cancels any charge. Its O are matched to the perfect film's by the least movement, which also names any vacant site, and a distance from the defect is from the nearest of that site and its H. The O K edge is the absorption of X-rays by one O's 1s electron, in the dipole approximation, as the mean of three polarisations. The cell is made self-consistent, without spin, with a whole 1s electron or half of one taken from that O and from the cell, in the meta-GGA r²SCAN or LAK. With that density held, the empty levels are found at four special k-points. A line's energy is its level, plus the cost in total energy of the whole hole in the same functional, plus one constant for each method, which puts crystalline ZnO's highest peak at 537.6 eV, the median of seven published spectra, which span 1.1 eV. Lines are Gaussians, 1 eV wide at half height, and there are no vibrations or excitations of a second electron. Everything is for 528 to 548 eV. The edge is where the cross-section first reaches 0.25 Mb, the mean energy is weighted by it, and a peak is a maximum that stands out by 3% of the highest. An initial-state shift is the depth of r²SCAN's 1s level with no hole, less the mean in the perfect cell. For that, the levels of the half of the atoms that lie furthest from the defect are aligned with the perfect cell's. The O is the hydroxyl's, or at a vacancy the one within 4 Å whose level the vacancy changes most, up or down. It's compared with the O at the same site of the perfect film. A film's spectrum would be the mean over all its O. The initial-state shifts aren't corrected for the charged defect's periodic images or background. In, Ga and Zn count as bonded to O within 2.65, 2.35 and 2.5 Å, and to H within 2.45, 2.2 and 2.25, and H to O within 1.3.", "film's_making": "The film is modelled by 8 cubic, periodic and stoichiometric cells of 168 atoms, with no surface and no hydrogen of their own. A learned potential cooled each from a melt, at 3 K/ps from 1,900 to 700 K, at no pressure. r²SCAN relaxed the cells to zero pressure, though a cube keeps a shear stress of about 1 GPa, and aged them: it put a vacancy (neutral, and +2) or a proton at each O, or a hydride beside each metal atom, relaxed, undid that and relaxed again, and kept any form that was over 0.04 eV lower with no O–O or metal–metal bond. A wider search can still find lower ones. A sputtered or ALD film isn't made so, and its structure may differ.", "known_errors": "At three sites in r²SCAN with a whole hole, a 3×3×3 mesh in place of the four k-points changed the cross-section by 1% on average, and moved the edge and peaks by at most 0.1 eV, though a faint peak can come or go. No larger cell was tried, and no second code has repeated a spectrum.", "lab_check": "Six measured peaks of crystalline β-Ga₂O₃, In₂O₃ and Mg(OH)₂ were compared with our nearest ones. On the scale that we had fixed beforehand, from the highest peaks of ZnO and MgO, r²SCAN's with a whole hole were 1.0 eV off on average, or 30% of the peaks' spacing, which misses our bar of 15%. That matched different peaks of MgO, so after seeing the spectra we set the scale here on ZnO alone. On it the miss is 0.5 eV (15%) with a whole hole in either functional, which is no fresh test. Half a hole does as well on the oxides, but gives no separate first peak in the hydroxide. The heights weren't checked, and we found no measured spectrum of a film like these or of a defect.", "series": "O K edges: oxygen vacancies in amorphous InGaZnO₄ (cooled at 3 K/ps)", "cell": {"name": "cell 7, site 81", "atoms_with_no_defect": "In24 Ga24 Zn24 O96", "side_Å": 12.9, "film's_density_g/cm³": 5.88}, "charge": "+2", "metals_about_the_vacant_site_in_the_perfect_film": "InGaZn2", "atoms_within_4_Å_of_the_defect_or_described_below,_by_their_numbers_in_this_cell,_xyz_in_Å": "the vacant site: 0.00 0.00 0.00; O 116: 1.44 0.44 1.16; Zn 69: -1.37 0.52 1.46; In 21: 1.08 -1.63 1.02; O 160: -0.86 -1.32 1.62; Zn 59: 0.93 2.09 0.03; O 90: -0.96 2.27 0.40; Ga 29: -0.92 -1.66 -1.84; O 164: 0.42 -2.53 -0.84; O 139: -0.14 -0.36 -2.96; O 156: 1.51 2.07 -1.79; O 109: -2.65 -1.23 -1.45; Ga 26: 0.96 1.10 -3.27; O 155: -3.36 0.33 1.35; O 77: -3.05 1.51 -1.51; Ga 27: 2.74 0.36 2.50; O 105: -1.45 1.89 2.91; Ga 41: -2.54 2.85 -0.41; Zn 58: -2.31 -2.57 1.74", "about_this_form": ["The film doesn't go back once this defect is undone, so its changes include a lasting rearrangement."], "O": "atom 90", "is": "the most changed O within 4 Å", "neighbours_(and_how_many_O_each_metal_has)": "Ga at 1.88 Å (4 O), Zn at 1.93 Å (4 O), Zn at 2.08 Å (4 O), Zn at 2.11 Å (4 O)", "from_the_defect_Å": 2.5, "in_the_perfect_film": "Ga at 1.82 Å (4 O), Zn at 1.90 Å (4 O), Zn at 1.94 Å (4 O)", "moved_from_there_Å": 0.62, "initial-state_shift_in_r²SCAN_eV": 0.15, "of_which_the_change_from_the_perfect_film_eV": 0.59, "absorption_in_the_perfect_film": {"cross-section_in_Mb_at_every_0.5_eV_from_528_eV": {"r²SCAN, whole hole": "0.00 0.00 0.00 0.00 0.00 0.01 0.03 0.08 0.14 0.26 0.48 0.82 1.13 1.09 0.93 0.88 0.87 0.86 0.85 0.75 0.61 0.56 0.55 0.53 0.51 0.47 0.45 0.46 0.50 0.55 0.49 0.42 0.43 0.43 0.39 0.36 0.36 0.39 0.42 0.42 0.42", "r²SCAN, half a hole": "0.00 0.00 0.00 0.00 0.01 0.03 0.06 0.10 0.16 0.24 0.39 0.68 0.95 0.99 0.90 0.87 0.93 1.01 1.09 0.97 0.83 0.78 0.72 0.69 0.65 0.59 0.56 0.55 0.62 0.64 0.55 0.53 0.53 0.50 0.47 0.45 0.45 0.47 0.47 0.48 0.48", "LAK, whole hole": "0.00 0.00 0.00 0.00 0.00 0.01 0.04 0.09 0.16 0.31 0.56 0.89 1.08 1.00 0.90 0.87 0.87 0.86 0.79 0.67 0.57 0.54 0.52 0.49 0.47 0.43 0.42 0.45 0.48 0.52 0.47 0.41 0.42 0.41 0.37 0.35 0.36 0.39 0.42 0.42 0.41"}, "peaks_in_eV_(and_Mb)": {"r²SCAN, whole hole": "534.2 (1.16), 542.5 (0.55)", "r²SCAN, half a hole": "534.3 (1.01), 537.0 (1.09), 542.3 (0.65)", "LAK, whole hole": "534.0 (1.08), 542.5 (0.52)"}, "edge_eV": {"r²SCAN, whole hole": 532.48, "r²SCAN, half a hole": 532.53, "LAK, whole hole": 532.33}, "mean_energy_eV": {"r²SCAN, whole hole": 538.87, "r²SCAN, half a hole": 539.22, "LAK, whole hole": 538.8}}, "absorption_with_the_defect": {"cross-section_in_Mb_at_every_0.5_eV_from_528_eV": {"r²SCAN, whole hole": "0.00 0.00 0.00 0.00 0.00 0.00 0.02 0.07 0.16 0.29 0.48 0.80 1.12 1.10 0.89 0.87 0.96 1.00 0.91 0.76 0.66 0.64 0.61 0.54 0.47 0.45 0.43 0.41 0.44 0.55 0.62 0.59 0.58 0.51 0.39 0.33 0.31 0.33 0.35 0.35 0.34", "r²SCAN, half a hole": "0.00 0.00 0.00 0.00 0.01 0.02 0.06 0.12 0.19 0.26 0.38 0.66 1.02 1.08 0.92 0.86 0.96 1.07 1.11 1.02 0.93 0.88 0.80 0.70 0.63 0.57 0.51 0.50 0.58 0.69 0.70 0.73 0.74 0.60 0.47 0.41 0.41 0.42 0.43 0.42 0.38", "LAK, whole hole": "0.00 0.00 0.00 0.00 0.00 0.01 0.03 0.10 0.21 0.36 0.59 0.90 1.06 0.93 0.83 0.89 0.96 0.93 0.84 0.70 0.61 0.60 0.56 0.49 0.44 0.43 0.42 0.41 0.45 0.53 0.58 0.57 0.57 0.50 0.38 0.32 0.31 0.34 0.35 0.35 0.33"}, "peaks_in_eV_(and_Mb)": {"r²SCAN, whole hole": "534.2 (1.17), 536.4 (1.00), 543.0 (0.62)", "r²SCAN, half a hole": "534.3 (1.10), 536.9 (1.11), 543.8 (0.75)", "LAK, whole hole": "534.0 (1.06), 536.1 (0.96), 543.0 (0.58)"}, "edge_eV": {"r²SCAN, whole hole": 532.37, "r²SCAN, half a hole": 532.45, "LAK, whole hole": 532.16}, "mean_energy_eV": {"r²SCAN, whole hole": 538.82, "r²SCAN, half a hole": 539.18, "LAK, whole hole": 538.74}}, "change_from_the_perfect_film_eV": {"edge": {"r²SCAN, whole hole": -0.1, "r²SCAN, half a hole": -0.08, "LAK, whole hole": -0.17}, "mean energy": {"r²SCAN, whole hole": -0.05, "r²SCAN, half a hole": -0.04, "LAK, whole hole": -0.06}}, "run_times": ["r²SCAN ground state, with core levels and field gradients, in VASP, 2 runs (167 to 168 atoms): 637 to 1,044 s each on 16 vCPUs (Intel Xeon).", "r²SCAN single point with a core hole, and its absorption at that density, in VASP, 2 runs (167 to 168 atoms): 2,447 to 3,225 s each on 16 vCPUs (AMD EPYC, Intel Xeon).", "r²SCAN single point with half a core hole, and its absorption at that density, in VASP, 2 runs (167 to 168 atoms): 2,107 to 2,311 s each on 16 vCPUs (AMD EPYC, Intel Xeon).", "LAK single point with a core hole, and its absorption at that density, in VASP, 2 runs (167 to 168 atoms): 2,562 to 5,572 s each on 16 vCPUs (AMD EPYC, Intel Xeon).", "LAK ground state, with core levels and field gradients, in VASP, 2 runs (167 to 168 atoms): 1,021 to 1,050 s each on 16 vCPUs (AMD EPYC, Intel Xeon)."]}